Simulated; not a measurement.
{"formula": "CaRh2Al2", "space_group": "P4/nmm", "property": "relaxed structure and formation energy", "method": {"name": "r²SCAN", "program": "dft", "known_error": "On alloys and other crystals with few anions or none in our tests, it missed measured formation enthalpies by 0.05 eV per atom and volumes by 1.5% on average. Its competing phases and elements may have used any of our builds. Put on one zero, their energies agreed within 0.13 meV per atom in nine of ten, but about one magnetic run in fifty ended in another state."}, "notes": ["A learned potential took the relaxation's first steps, and DFT finished it. No distortion of lower symmetry was looked for, except any that an order of spins or orbitals brings, so the crystal may be unstable against one.", "The hull is built from a list of measured and predicted phases of these elements, in the same method. Most of those were relaxed by a learned potential and then loosely by DFT, which in a few left the potential's cell as it was.", "In our tests the cohesive energies of 22 transition metals missed by 0.4 eV per atom on average, and a compound carries its elements' errors in proportion.", "The states at the Fermi level are averaged over about 0.1 eV.", "A label such as Rh1 counts that element's sites, in the structure's order.", "The formation energy is relative to fcc Ca, fcc Rh and fcc Al.", "Our list of phases has no other structure of this formula, so none was compared."], "values": {"formation_energy_eV_per_atom": -0.845, "energy_above_hull_meV_per_atom": 89, "cohesive_energy_eV_per_atom": 4.87, "band_gap_eV": 0.0, "states_at_fermi_level_per_eV_per_atom": 0.36, "unenhanced_sommerfeld_coefficient_mJ_per_K2_per_mol_of_atoms": 0.84, "density_g_per_cm3": 5.53, "volume_Å3_per_atom": 17.99, "magnetic_order": "none", "dimensions_of_bonding": 3, "is_polar": false, "nearest_neighbours_Å": {"Rh–Al": 2.44, "Ca–Rh": 3.16}, "neighbours": {"Ca": "8 Rh (4 at 3.16 and 4 at 3.31 Å) and 8 Al (4 at 3.24 and 4 at 3.36 Å)", "Rh1": "4 Al at 2.44 Å, 4 Rh at 3.03 Å and 4 Ca at 3.16 Å [distorted cuboctahedron]", "Rh2": "5 Al (4 at 2.48 and 1 at 2.49 Å) and 4 Ca at 3.31 Å", "Al1": "4 Rh at 2.48 Å, 4 Al at 3.03 Å and 4 Ca at 3.36 Å", "Al2": "5 Rh (4 at 2.44 and 1 at 2.49 Å) and 4 Ca at 3.24 Å"}, "lowest_mixture_of_other_formulas": [{"formula": "RhAl", "space_group": "Pm-3m", "share_of_atoms": 0.8, "formation_energy_eV_per_atom": -1.167, "structure_is_from": "the Materials Project"}, {"formula": "Ca", "share_of_atoms": 0.2}], "energy_above_that_mixture_meV_per_atom": 89}, "structure": {"origin_choice": 2, "cell": {"a": 4.278, "c": 9.831}, "sites": [["Ca", "2c", 0.25, 0.25, 0.2367], ["Rh", "2a", 0.75, 0.25, 0], ["Rh", "2c", 0.25, 0.25, 0.6279], ["Al", "2b", 0.75, 0.25, 0.5], ["Al", "2c", 0.25, 0.25, 0.8811]], "relaxed_in": "r²SCAN", "before_relaxation": {"source": "a calculated one from the Open Quantum Materials Database", "space_group": "P4/nmm", "origin_choice": 2, "cell": {"a": 4.313, "c": 9.886}, "sites": [["Ca", "2c", 0.25, 0.25, 0.237], ["Rh", "2a", 0.75, 0.25, 0], ["Rh", "2c", 0.25, 0.25, 0.6279], ["Al", "2b", 0.75, 0.25, 0.5], ["Al", "2c", 0.25, 0.25, 0.8804]]}}, "notes_on_the_results": {"notes": ["No lower state came from starting with parallel spins."]}, "run_times": {"relaxation_and_ground_state": ["The learned potential PET-MAD, first guess at the structure, which DFT may not use (10 atoms): 12 s on 4 vCPUs (AMD EPYC).", "r²SCAN single point, 5 runs (10 atoms): from 8 s (192 k-points, light settings) to 13 s (486 k-points) on 4 vCPUs (AMD EPYC), summing to 56 s.", "r²SCAN relaxation (10 atoms, 216 k-points, 4 steps): 11 s on 4 vCPUs (AMD EPYC).", "r²SCAN single point with band energies (10 atoms, 256 k-points, bands at 126 k-points): 10 s on 16 vCPUs (AMD EPYC).", "Together these used 7.9 vCPU-minutes."]}}